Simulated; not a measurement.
{"formula": "Sb2S3", "space_group": "Pnma", "property": "the gap, split-off energies, and Rashba and valley splittings of an insulator", "method": {"name": "a study of the band edges with spin–orbit coupling, starting from the crystal as relaxed in r²SCAN+rVV10", "program": "dft", "settings": {"functional": "r2SCAN"}, "run_in": "r²SCAN with spin–orbit coupling", "as_run": ["The DFT code calculated the crystal again in r²SCAN with spin–orbit coupling, self-consistently and with no atom moved."], "in_general": "The DFT code finds the band edges self-consistently with spin–orbit coupling, on the ground state's structure. A Rashba or other linear coefficient is half the slope at which the spins' branches part, from where time reversal joins them. In r²SCAN, split-off energies lie typically 5% under the measurements in Carrier and Wei (arXiv:cond-mat/0403409). One giant Rashba splitting matches Sakano's photoemission (arXiv:1205.3005). The gaps are too narrow. The DFT code gives the levels and spins. Our own scripts take their differences and slopes, and take the crystal field out of a split-off energy by Hopfield's model."}, "notes": ["The DFT code calculated the crystal again in r²SCAN with spin–orbit coupling, self-consistently and with no atom moved.", "The crystal has an inversion, which with time reversal keeps every level twofold, so no band's spins are split."], "values": {"band_gap_with_spin–orbit_coupling_in_r²SCAN_in_eV": 1.43, "split-off_energy_of_the_valence_edge_in_r²SCAN_in_eV": null, "spin_splitting_at_the_valence_edge_in_r²SCAN_in_meV": 0, "linear_coefficient_of_the_valence_edge's_spin_splitting_in_r²SCAN_in_eV_Å": 0, "share_of_Rashba's_pattern_in_the_valence_edge's_spins_in_r²SCAN_in_%": 0, "share_of_the_valence_edge's_spins_on_one_axis_in_r²SCAN_in_%": null, "overall_share_of_the_valence_edge's_spins_on_one_axis_in_r²SCAN_in_%": null, "split-off_energy_of_the_conduction_edge_in_r²SCAN_in_eV": null, "spin_splitting_at_the_conduction_edge_in_r²SCAN_in_meV": 0, "linear_coefficient_of_the_conduction_edge's_spin_splitting_in_r²SCAN_in_eV_Å": 0, "share_of_Rashba's_pattern_in_the_conduction_edge's_spins_in_r²SCAN_in_%": 0, "share_of_the_conduction_edge's_spins_on_one_axis_in_r²SCAN_in_%": null, "overall_share_of_the_conduction_edge's_spins_on_one_axis_in_r²SCAN_in_%": null, "valley_splitting_of_the_valence_edge_in_r²SCAN_in_meV": 0}, "structure": {"cell": {"a": 11.479, "b": 3.842, "c": 11.214}, "sites": [["Sb", "4c", 0.0289, 0.25, 0.1732], ["Sb", "4c", 0.3526, 0.25, 0.965], ["S", "4c", 0.0496, 0.25, 0.6223], ["S", "4c", 0.2046, 0.25, 0.3091], ["S", "4c", 0.376, 0.25, 0.5608]], "relaxed_in": "r²SCAN+rVV10", "starting_structure": "a measured one from the Crystallography Open Database"}, "notes_on_the_results": {"notes": ["Band gap with the coupling: 1.43 eV, indirect, from Γ to a point near k = (0, 0, 0.36), against 1.50 eV without it. At the valence edge's k-point the direct gap is only 80 meV wider. Here k is in the reciprocal axes of the conventional cell.", "Without the coupling, neither edge is a threefold level that lies clear of the other bands, so no split-off energy is given."]}, "run_times": {"this_calculation": ["r²SCAN single point, 2 runs (20 atoms): 14 s (20 k-points) and 20 s (90 k-points) on 4 vCPUs.", "r²SCAN single point with band energies (20 atoms, 20 k-points, bands at 59 k-points): 15 s on 16 vCPUs (Intel Xeon).", "r²SCAN single point with band energies, 4 runs (20 atoms, 20 k-points): from 17 s (bands at 4 k-points) to 27 s (bands at 16 k-points) on 4 vCPUs (Intel Xeon), summing to 89 s.", "r²SCAN+SOC single point with band energies (20 atoms, 20 k-points, with a search for the band edges over many further k-points): 15 min on 16 vCPUs (AMD EPYC).", "Together these used 4.2 vCPU-hours."]}}